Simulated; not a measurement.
{"formula": "Y2Au4Ga5", "space_group": "Fmmm", "property": "plasma frequency and Fermi velocity", "method": {"name": "r²SCAN", "program": "The DFT code and BoltzTraP2 26.3.1", "known_error": "In our tests on 28 metals, its plasma frequencies missed the measured ones by 13% in the median and were mostly too high, most of all in the magnets Fe and FeSn, at 1.7 and 2.6 times the measured."}, "notes": ["BoltzTraP2 interpolated the bands from 433 irreducible k-points. The sums over the Fermi surface are at 300 K, without spin–orbit coupling. The plasma frequency is Drude's, unscreened. All electrons are taken to have one mean free path λ, which isn't calculated. Correlations that make electrons heavier are left out."], "values": {"plasma_frequency_eV": 4.21, "rms_fermi_velocity_1e5_m_per_s": 6.63, "resistivity_times_mean_free_path_1e-16_ohm_m2": 19.6, "lowest_plasma_frequency_eV": 3.79, "highest_plasma_frequency_eV": 4.61, "resistivity_times_mean_free_path_along_best_axis_1e-16_ohm_m2": 17.2, "resistivity_times_mean_free_path_along_worst_axis_1e-16_ohm_m2": 23.8}, "structure": {"cell": {"a": 5.338, "b": 9.036, "c": 17.902}, "sites": [["Y", "8i", 0, 0, 0.3993], ["Au", "16m", 0, 0.1609, 0.1351], ["Ga", "4a", 0, 0, 0], ["Ga", "8e", 0.25, 0.25, 0], ["Ga", "8f", 0.25, 0.25, 0.25]], "relaxed_in": "r²SCAN", "starting_structure": "a calculated one from the Alexandria database"}, "ground_state": {"method": "r²SCAN", "program": "dft", "energy_above_hull_meV_per_atom": 95, "magnetic_order": "none"}, "notes_on_the_results": {"notes": ["The plasma frequency is 4.61 eV along c, 4.19 along a and 3.79 along b, with a root mean square of 4.21. On their own k-mesh, these sums have 0.30 states per eV and atom at the Fermi level.", "The resistivity times λ is 17.2 × 10⁻¹⁶ Ω m² along c, 18.8 along a and 23.8 along b, with a harmonic mean of 19.6."]}, "run_times": {"this_property": ["r²SCAN single point with band energies, 5 runs (11 atoms, 240 k-points): from 10 s (bands at 72 k-points) to 24 s (bands at 433 k-points) on 16 vCPUs (AMD EPYC), summing to 93 s.", "BoltzTraP2, band interpolation and Boltzmann transport, 3 runs (11 atoms, 4 bands): from 6 s (72 irreducible k-points) to 6 s (433 irreducible k-points) on 4 vCPUs (AMD EPYC), summing to 18 s.", "Together these used 26 vCPU-minutes."]}}